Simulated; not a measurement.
{"formula": "Dy", "space_group": "P6_3/mmc", "property": "the elastic constants, and the bulk, shear and Young's moduli", "method": {"name": "small strains, starting from the crystal as relaxed in rVV10", "program": "VASP 6.6.1", "run_in": "rVV10", "as_run": ["VASP strained the relaxed crystal, in rVV10."], "in_general": "The cell is strained slightly along each independent direction, its atoms are relaxed, and the elastic constants are read from the stresses, in the ground state's own method and magnetic order. The moduli are Hill's means for a dense polycrystal at 0 K. They say how a perfect crystal gives at first, and nothing of when it yields or breaks. Our DFT code, VASP or ABINIT gives the forces and stresses, and our own scripts fit the constants to them. Outside our DFT code they also relax the atoms, and they correct VASP's stress for its cutoff.", "caveats": ["Our PAW files hold the 4f electrons of Dy in the core, as those of a trivalent ion, so its 4f moments and levels are left out unless a method treats that shell by name."]}, "notes": ["VASP strained the relaxed crystal, in rVV10."], "values": {"bulk_modulus_in_GPa": 43, "shear_modulus_in_GPa": 25, "Young's_modulus_in_GPa": 63}, "structure": {"cell": {"a": 3.609, "c": 5.64}, "sites": [["Dy", "2c", "1/3", "2/3", 0.25]], "relaxed_in": "rVV10", "starting_structure": "a measured one from the Crystallography Open Database"}, "notes_on_the_results": {"notes": ["Elastic constants in GPa (atoms relaxed under strains of about 2%, x along a and y in the plane of a and b): C₁₁ = 72.5, C₁₂ = 22.4, C₁₃ = 27.4, C₃₃ = 87.4, C₄₄ = 24.7.", "A polycrystal, by Hill's mean: bulk modulus 42.7 GPa, shear modulus 25.2 GPa, Young's modulus 63.1 GPa, Poisson's ratio 0.25."]}, "run_times": {"this_calculation": ["The learned potential PET-OMat, finite-difference Hessian to precondition DFT's relaxation, 4 runs (2 atoms): 1 to 11 s each on 4 vCPUs (AMD EPYC), summing to 23 s.", "VASP, rVV10 relaxation in a fixed cell for the elastic constants, 4 runs (2 atoms, 7,935 k-points): from 55 s (1 step) to 7.5 min (3 steps) on 16 vCPUs (AMD EPYC), summing to 16 min.", "Together these used 4.3 vCPU-hours."]}}